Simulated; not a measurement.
{"reaction": "VCl3(NH2) → VCl3 + NH2", "what": "Loss of NH2 from amidotrichlorovanadium as a radical, in the gas", "ligands": {"NH2": "amido"}, "about": "Each species is calculated as one uncharged molecule in vacuum, in its lowest form found, whatever its form in a real solid, liquid or vapour. Molecules are chosen to fill series, and some have never been made.", "series": ["Loss of NH2 from MCl3(NH2) as a radical, in the gas", "Loss of X from VCl3X as a radical, in the gas"], "method": {"program": "The DFT code, in Gaussian basis sets, with all electrons and scalar relativity (X2C).", "structures": "Shapes, conformers and spins were searched with the learned potential OrbMol-v2. The lowest few of each spin were then relaxed in PBE0-D3(BJ), which also gave the harmonic vibrations. That used x2c-TZVPPall on C and H, and the energies' basis on other atoms.", "energies": "Single points on those structures, each with a search for lower electronic states, in x2c-TZVPPall (quadruple zeta from K on) with added diffuse functions, and with no counterpoise correction. Open shells are unrestricted, and so is a singlet where that lowers it. Each species has the spin that is lowest in ωB97M-V, which is the main method. ωB97M(2) is a double hybrid. Its second-order term can fail badly for a partly filled d shell, above all in the first row.", "CCSD(T)": "On restricted Hartree–Fock orbitals, in x2c-TZVPPall, plus MP2's change on going to x2c-QZVPPall with added diffuse functions. Hf to Hg instead have cc-pwCVTZ-PP and cc-pwCVQZ-PP, with core potentials. The valence is correlated, with any shells just under it, and the rest is frozen. It isn't extrapolated to a complete basis. Where CCSD(T)'s reference wasn't Hartree–Fock's lowest determinant, both runs of MP2 kept that reference, by maximum overlap. ", "thermal_terms": "An ideal gas at 1 bar, of rigid rotors with PBE0-D3(BJ)'s unscaled harmonic vibrations. The entropy of modes under about 100 cm⁻¹ is damped by Grimme's formula. Only one conformer counts, so entropies and free energies of floppy molecules are rough. All the methods share these terms, and the spin–orbit shift.", "charges_and_bond_orders": "Intrinsic charges and spin populations come from the DFT code's own form of intrinsic atomic orbitals, and bond orders are Wiberg–Mayer indices in similar orbitals.", "spin_orbit_coupling": "Only degenerate radicals' first-order lowering is counted, from their PBE0 orbitals, or for a free atom from the DFT code's built-in PBE atom."}, "check_against_measurements": "This reaction counts as unchecked, as the check had too few cases like it. On 30 measured transition metals' bond enthalpies (nearly all to F, Cl or methyl, and none of them to Zr or Hf), ωB97M-V is off by a mean of 18 kJ/mol (4.8%), and passes the marks that were set beforehand.", "check_of_the_search": "Of 139 random reactions that were searched again, with 2.5 times the effort and other random starts, 0 of 263 species and 2 of 32 saddles came out over 4 kJ/mol lower. The largest fall in a barrier was 41 kJ/mol (13%). The reaction enthalpies moved by a mean of 0.1 kJ/mol (0.04%). That leaves out 1 whose repeat hadn't ended.", "doubts": ["Some of these results are doubtful; see the notes after them."], "products_less_reactants": {"enthalpy_at_298_K_kJ_per_mol": {"ωB97M-V": 266.7, "PBE0-D3(BJ)": 276.1, "r²SCAN-D4": 304.8, "ωB97M(2)": 305.5, "CCSD(T)": 295.1}, "agreement": "The 5 values agree on its sign. They span 39 kJ/mol, or 15% of ωB97M-V's.", "its_parts_kJ_per_mol": {"ωB97M-V electronic energy": 279.4, "spin–orbit shift": -1.0, "PBE0-D3(BJ) zero-point energy": -16.5, "heating to 298 K": 4.8}, "PBE0-D3(BJ)_entropy_at_298_K_J_per_mol_K": 151, "ωB97M-V_Gibbs_energy_at_1_bar_kJ_per_mol": {"298 K": 222, "500 K": 191, "700 K": 162}, "D3(BJ)_dispersion's_part_of_PBE0's_value_kJ_per_mol": 8.3}, "the_broken_bond_in_PBE0-D3(BJ)": {"ligand": "NH2", "distances_Å": {"V–N": 1.788}, "bond_order": 1.27, "relaxed_force_constant_N_per_m": 418, "ligand's_intrinsic_charge_e": -0.14, "ligand's_Bader_charge_e": -0.32, "electronic_energy_to_part_the_unrelaxed_fragments_kJ_per_mol": 316, "their_relaxation_afterwards_kJ_per_mol": {"the rest": -22, "the ligand": -5}}, "ceilings_on_the_rate": {"method": "A rough ceiling, as no path was searched: the equilibrium constant, times the rate at which the two products would rejoin if every collision of hard spheres 5 Å across did so, and at most kT/h. A barrier to rejoining, a change of spin or the need to line up makes the real rate lower, perhaps by powers of ten. It's the forward rate alone, in the high-pressure limit, so a small molecule at a reactor's pressure can be far slower, and a surface far faster. The rates aren't checked against measurements, and an error of 10 kJ/mol changes one 8-fold at 300 °C. The methods share their entropies, whose error can be tenfold too, and isn't in the spread.", "200 °C": {"log10_of_the_rate_per_s": {"ωB97M-V": -11.6, "PBE0-D3(BJ)": -12.6, "r²SCAN-D4": -15.8, "ωB97M(2)": -15.8, "CCSD(T)": -14.7}, "spread_across_methods_in_powers_of_ten": 4.3, "in_ωB97M-V": {"set_by": "the products' parting", "ΔH_kJ_per_mol": 266, "log10_of_the_prefactor_of_exp(−ΔH/RT)_per_s": 17.8}}, "300 °C": {"log10_of_the_rate_per_s": {"ωB97M-V": -6.5, "PBE0-D3(BJ)": -7.3, "r²SCAN-D4": -9.9, "ωB97M(2)": -10.0, "CCSD(T)": -9.1}, "spread_across_methods_in_powers_of_ten": 3.5, "in_ωB97M-V": {"set_by": "the products' parting", "ΔH_kJ_per_mol": 265, "log10_of_the_prefactor_of_exp(−ΔH/RT)_per_s": 17.6}}, "400 °C": {"log10_of_the_rate_per_s": {"ωB97M-V": -2.9, "PBE0-D3(BJ)": -3.7, "r²SCAN-D4": -5.9, "ωB97M(2)": -5.9, "CCSD(T)": -5.1}, "spread_across_methods_in_powers_of_ten": 3.0, "in_ωB97M-V": {"set_by": "the products' parting", "ΔH_kJ_per_mol": 263, "log10_of_the_prefactor_of_exp(−ΔH/RT)_per_s": 17.5}}}, "species": [{"species": "VCl3(NH2)", "name": "amidotrichlorovanadium", "formula": "H2Cl3NV", "spin": "doublet", "⟨S²⟩_in_ωB97M-V": 0.768, "starts_relaxed": {"by the learned potential": 24, "by DFT, until clearly higher": 5}, "in_PBE0-D3(BJ)": {"bonds_to_the_centre": [{"ligand": "Cl", "count": 3, "distances_Å": {"V–Cl": 2.151}, "bond_order": 0.93, "relaxed_force_constant_N_per_m": 254, "ligand's_intrinsic_charge_e": -0.37}, {"ligand": "NH2", "count": 1, "distances_Å": {"V–N": 1.788}, "bond_order": 1.27, "relaxed_force_constant_N_per_m": 418, "ligand's_intrinsic_charge_e": -0.14}], "angles_degrees": {"Cl–V–Cl": [110, 113], "Cl–V–N": [106, 107]}, "centre's_charge_e": {"intrinsic": 1.22, "Bader": 1.92}, "centre's_intrinsic_spin_population": 1.09, "dipole_moment_D": 3.06, "highest_filled_level_eV": -7.7, "orbital_gap_eV": 3.8, "zero_point_energy_kJ_per_mol": 76.7, "entropy_at_298_K_J_per_mol_K": 386, "strongest_harmonic_infrared_bands_[cm⁻¹,km/mol]": [[476, 124], [537, 267], [625, 58], [770, 77], [3542, 100]], "atoms_Å": "V 0.000 0.000 0.000; Cl -0.341 -1.813 -1.107; Cl -1.781 1.173 0.244; Cl 0.938 -0.340 1.900; N 1.136 1.002 -0.950; H 0.847 1.652 -1.669; H 2.143 0.936 -0.876"}}, {"species": "VCl3", "name": "vanadium trichloride", "formula": "Cl3V", "spin": "triplet", "⟨S²⟩_in_ωB97M-V": 2.016, "spins_tried": ["singlet", "triplet"], "electronic_energies_of_other_low_spins_over_this_one_kJ_per_mol": {"broken-symmetry singlet (a mixture of spins, with ⟨S²⟩ = 0.93 in ωB97M-V)": {"ωB97M-V": 37.4, "PBE0-D3(BJ)": 37.2, "r²SCAN-D4": 33.5, "ωB97M(2)": 37.1}}, "starts_relaxed": {"by the learned potential": 22, "by DFT, until clearly higher": 10}, "in_PBE0-D3(BJ)": {"bonds_to_the_centre": [{"ligand": "Cl", "count": 1, "distances_Å": {"V–Cl": 2.143}, "bond_order": 0.99, "relaxed_force_constant_N_per_m": 260, "ligand's_intrinsic_charge_e": -0.38}, {"ligand": "Cl", "count": 2, "distances_Å": {"V–Cl": 2.154}, "bond_order": 0.94, "relaxed_force_constant_N_per_m": 244, "ligand's_intrinsic_charge_e": -0.4}], "angles_degrees": {"Cl–V–Cl": [114, 123]}, "centre's_charge_e": {"intrinsic": 1.19, "Bader": 1.69}, "centre's_intrinsic_spin_population": 2.1, "dipole_moment_D": 0.61, "highest_filled_level_eV": -7.94, "orbital_gap_eV": 3.92, "zero_point_energy_kJ_per_mol": 9.8, "entropy_at_298_K_J_per_mol_K": 342, "strongest_harmonic_infrared_bands_[cm⁻¹,km/mol]": [[457, 253], [515, 155]], "atoms_Å": "V 0.000 0.000 0.000; Cl -0.416 1.037 -1.829; Cl -1.446 -0.212 1.583; Cl 1.902 -0.922 0.418"}}, {"species": "NH2", "name": "aminyl radical", "formula": "H2N", "smiles": "[NH2]", "spin": "doublet", "⟨S²⟩_in_ωB97M-V": 0.753}], "notes_on_the_results": {"doubts": ["ωB97M-V's reaction energy is 28 kJ/mol below CCSD(T)'s 308 (both electronic), so the main value is unsure.", "The DFT code warned of VCl3 in CCSD(T) (reference not lowest), so that method's value is less sure."]}, "run_times": ["search over shapes, conformers and spins, with the learned potential OrbMol-v2, 3 runs (3 to 7 atoms): 13 to 25 s each on 4 vCPUs (AMD EPYC).", "PBE0-D3(BJ) relaxations and vibrations, in the DFT code, 3 runs (3 to 7 atoms): 11 to 1,504 s each on 4 vCPUs (AMD EPYC).", "single points in four functionals, with PBE0's charges and bond orders, in the DFT code, 4 runs (3 to 7 atoms): 13 to 192 s each on 4 vCPUs (AMD EPYC).", "CCSD(T) in a triple-zeta basis, and MP2 in a quadruple-zeta one, in the DFT code, 3 runs (4 to 7 atoms): 138 to 683 s each on 8 vCPUs (AMD EPYC).", "CCSD(T) in a triple-zeta basis, and MP2 in a quadruple-zeta one, in the DFT code (3 atoms): 6 s on 4 vCPUs (AMD EPYC).", "PBE0-D3(BJ) single points of the two unrelaxed fragments, in the DFT code (4 atoms): 31 s on 4 vCPUs (AMD EPYC)."]}